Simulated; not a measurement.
{"film": "RuAl", "face": "RuAl(110)", "precursor": "Ru(acac)3", "co_reactants": ["Al(N(CH3)2)3", "H2"], "abbreviations": {"Hacac": "acetylacetone (enol), C5H8O2", "acac": "acetylacetonate, C5H7O2"}, "about": "A calculated cycle of thermal atomic layer deposition (ALD), in growth on one face of the film itself, so it says nothing of nucleation on another material. Its values are calculated, and use a measurement only where they say so. The precursor and the process may never have been tried, and volatility wasn't calculated. * marks an adsorbed species, (g) a gas and (s) a solid. Formulas show which atoms are joined, and no multiple bonds.", "caveat": "In rev-vdW-DF2's tests of this slab with Cl, CO and an adatom, a finer k-mesh than the energies' moved an energy of adsorption by up to 0.007 eV (0.4%), a wider cell (where the site was the same) by 0.01 eV (0.6%), and more held layers by 0.05 eV (2.7%), where the percentages are of those energies' mean size. The clean slab has no moment in rev-vdW-DF2, but r²SCAN+rVV10 has a magnetic state that is 1 meV an atom lower, which isn't used.", "series": ["Thermal ALD on RuAl(110) with Al(N(CH3)2)3 and then H2, in which the metal's precursor changes", "Thermal ALD on RuAl(110) from Ru(acac)3, in which the co-reactant changes", "Thermal ALD from Ru(acac)3 and Al(N(CH3)2)3 and then H2, in which the film or its face changes"], "conditions": "Ru(acac)3 at 10 Pa for 2 s, then Al(N(CH3)2)3 at 100 Pa for 10 s, then H2 at 100 Pa for 10 s, each followed by 5 s in vacuum. Single Al(N(CH3)2)3 units are in equilibrium with larger molecules, which are taken to land as such units with no barrier.", "method": {"slab": "The slab was cut from the crystal at rev-vdW-DF2's lattice (a = 2.993 Å), and is 6.3 Å thick, with its lowest 50% of atoms held and Al and Ru outermost. In rev-vdW-DF2 its surface energy is 42% above that of the lowest face that was tried, (100), at chemical potentials midway between those of the film's equilibria with its two neighbouring solids.", "dft": "Plane-wave PAW DFT in our DFT code. Each adsorbed fragment and each step was calculated alone on a slab about 11 to 14 Å wide. Learned potentials proposed poses and paths, and rev-vdW-DF2 gave the structures and the adsorbates' harmonic vibrations. r²SCAN+rVV10, optB88-vdW and RPBE are single points on those. optB88-vdW is close kin to rev-vdW-DF2, so their agreement shows little. RPBE has no dispersion, and can leave a molecule unbound on those structures, which acts as a false barrier to its landing, so its kinetics means little for bulky precursors.", "network": "The steps were listed by rule: the loss of each ligand, the scissions of small fragments, chosen transfers of H and of ligands, and the ways to volatile products. A step outside that list may be faster. A metal complex or silane that any of our cycles doses is taken only in the pose in which it lands, even where a step makes it on the face. Some have a form that is lower by 0.2 to about 2 eV, so such a step can be far too slow. A larger ligand breaks down only by the one or two routes that a rough search with the learned potential PET-MAD found easiest, and takes H in one order. That choice matters: for one Ru precursor, adding other cycles' carbon fragments cut the growth 7 to 600 times, and the precursor's own deposition thousands of times. The co-reactant by itself runs on all this cycle's steps, which depend on the precursor's ligands, so its own deposit, and whether growth counts as self-limited, can differ greatly between cycles on one face.", "rates": "Harmonic transition-state theory, on the adsorbates' own modes less a saddle's lowest, with those under 50 cm⁻¹ raised to that, and ideal gases with their full entropy. There's no tunnelling, and equivalent paths count once. Diffusion and a molecule's landing in its adsorbed state are assumed to have no barrier. An atom joins or leaves a solid, with no barrier, as a bare adatom. On a flat face a lone one usually lies well above the solid, so the last ligand may leave more easily at a real step or island. A metal atom can also do so with one of the face's O, as at a kink, and in a further run with one halogen. Either can give etching, which may or may not be real. Where DFT's layers of a compound film's own elements, or of Al or Zn, gather into islands, atoms also pass straight between those and the solids, which can speed etching as well as growth, though a step's values are a lone adatom's. Other atoms first have to leave theirs.", "simulation": "Our own mean-field rate equations, with 15 sites a nm² and nothing fitted to measurements, ran from the clean face for up to 100 cycles. Residues can go on building up for thousands, so even a growth that isn't marked as still changing may later fall, or stop. By-products never return, one with a metal, Si or B but no C or H leaves no faster than its vapour pressure in that functional allows (where it isn't also a reactant, and the calculated solids and 100 Pa of O2 can make it up; RPBE's is often many powers of ten above the others', and can give false etching), and the face keeps its structure. In a cycle, residues stay on top and block the face, and a solid that their chemical potentials favour is only noted. The precursor was also run by itself, on the steps that all its cycles on this face share, and once more with its metal's carbides, nitrides, oxides and phosphides free to grow and one atomic layer of the film within reach. Any carbon of its own can also become graphite, with no barrier, in a third such run, and in no other. In those three its own O, and its N except on a nitride, are crowded as its other fragments are. No other solid has a surface of its own, so the model can miss the growth of an oxide that ends a real window. The cycles ended sooner only where they repeated exactly, or were very slow to integrate. Any others are marked as still changing if their deposit varied by over 5% plus 0.005 atoms a nm² in the last 30, unless they swing. A swing's mean can depend on the time steps. The metal and each calculated compound of the film's two elements can grow, with no barrier to nucleation or to mixing, though a bare metal atom reaches a compound only through its pure solid, and one atomic layer of the earlier film can react in each cycle, or in the whole of a reactant's run by itself. Many windows rest on that depth. Bare foreign adatoms that are under 1e-20 a site name no solid, unless the face also holds islands of them, or bare carbon chains.", "crowding": "A fragment's binding weakens as in DFT's layers of it, or of one with the same two or more atoms other than H, and steeply beyond the densest, which a small cell can make too sharp for a large ligand. Any other, and NH3, is raised by the layer's spreading pressure times its van der Waals footprint, and if it's volatile by at most its binding. Any attraction in DFT's layers is left out, unless single atoms gather into islands. A gas with a calculated vapour pressure counts as volatile above 1e-4 Pa, a sharp switch that can itself start or stop the growth. Only this cycle's own layers lend their curves, so another cycle on this face may crowd the same fragment differently. A molecule that may lie on top of the layer takes almost no room, so one that evaporates slowly can pile up past a layer. A metal complex's saddle is raised as its reactants are, and any other by the mean of its two sides. There are no hydrogen bonds between unlike species, so NH3 and H2O are hindered too much. In 5678 of our rev-vdW-DF2 calculations of a fragment or a saddle in a layer of another, made after this rule was chosen, the mean rise was 0.52 eV, and 0.80 eV by this rule, whose mean error was 0.50 eV (77% of the rises' mean size). 40% of those layers were of O, CO, Cl or F, and 75% on pure metals. A full layer can jam, since a step's products need their whole size in it, which can give a false lack of growth. Growth can be very sensitive to those sizes: making one residue 7% smaller cut one cycle's a hundredfold, and giving fragments that differ only in H their own sizes, in place of one, moved some onsets by over 200 K, in several functionals alike. The model also assumes that H crowds only H, that bare metal atoms crowd only each other, that a co-reactant's own O, N, halogen, Si, B, Al or Zn species crowd only each other (but for O beside a halide or oxide precursor), and that all the rest crowd each other. In DFT's layers those groups do crowd each other. The assumption stands in for a real layer's defects and for reactions on top of it, so the groups' amounts can add up to more than a real face holds. One further run has a single group. Where a layer was calculated in two cells, and its lone fragment binds more strongly in the wider one than in the narrower, that gain is left out, as is any smaller repulsion."}, "checks_against_measurements": ["This model missed our pass mark against published processes (70% of each outcome right, and temperatures within 50 K, better than guessing their median and 75% in order). So did an earlier version, whose cases guided its changes. It ran at its own doses, on flat faces, and is fitted to no case, but wasn't built blind to any. Growth counted, self-limited or not, at any temperature that the paper tried, unless one foreign solid stayed favoured. The figures are rev-vdW-DF2's. Its new cases are too few for a pass. Of 6 processes that grew the metal, it grew it in 3, but all of those are just old cases with one more dose. In 6 that grew an oxide or a nitride, it grew no metal, but nothing else either. For 7 precursors, its temperatures of decomposition were a mean 219 K from the published ones (42% of the absolute temperature; +162 K with its sign), or 120 K (23%; +40 K) if their carbon can become graphite, against 85 K for guessing their median. Many of the published ones are only upper bounds, and one is disputed. On the old cases, which are no test of the changes, it grew the metal in 19 of the 24 that did (RPBE in 4, and rev-vdW-DF2 in 2 if every adsorbate crowds every other), and wrongly in 3 of the 11 that didn't. It was off by 78 K (16%; +58 K) in 18 lowest reported temperatures of growth, against 47 K for guessing, and by 267 K (50%; +255 K) in 8 of decomposition, or 126 K (24%; +37 K) with graphite, against 86 K. Temperatures outside 50 to 650 °C count as those ends, and without graphite 9 of the 15 precursors didn't decompose below 650 °C. Most of the processes that grew the metal burn the ligands of Ru, Rh or Ir, and none confirms the model's growth from a chloride, or of a silicide or an aluminide.", "The model also missed our pass mark on published processes for Co, Cu, Ni, Pt, W and four nitrides, with no silicide or aluminide among them. They were listed beforehand, but the model was then changed after runs on closely related cycles, and a few weren't calculated. In rev-vdW-DF2 it grew the metal in 13 of 15 that did (7 if every adsorbate crowds every other, and 4 in RPBE), though two of those were only a Cu precursor's own decomposition. The count stayed at 13 until more of nitrogen's steps were added, which made it 14, but that came after these results had been seen, so the gain is no test. It grew the metal in just 2 of 12 more that had been set aside as poorer tests. It grew a conducting nitride in 2 of 10 that did, and only from 450 °C. Of 28 that gave an oxide, another nitride or nothing, it wrongly grew the conductor in 11 (4 with that crowding), and nothing in 14. With O₂ or O₃ as the only co-reactant, all 12 processes of Co, Cu, Ni and W really gave oxides, but it gave the metal in 7. It was off by a mean 122 K (23% of the absolute temperature; +89 K with its sign) in 11 lowest reported temperatures of growth, most of all on the nitrides, against 79 K for guessing their median. In 11 temperatures of decomposition, many only bounds and none on Cu or Ni, it was off by 264 K (51%; +264 K), or 135 K (26%; +84 K) with graphite, against 66 K. Those figures count as 650 °C the 2 that didn't grow below that, and the 7 that didn't decompose (1 with graphite).", "Against the tabulated enthalpies of 26 whole reactions of 12 precursors (halides, carbonyls and RuO₄), for each molecule of precursor, the mean absolute error was 1.57 eV (47% of the mean size) in rev-vdW-DF2, 1.59 (47%) in r²SCAN+rVV10, 1.94 (57%) in optB88-vdW and 1.76 (52%) in RPBE. Every one was too far uphill in every method, so the methods' spread doesn't show this error. VASP repeated three of them in all but RPBE, and was a further 0.05 to 0.36 eV uphill (2% to 13% of the error). In rev-vdW-DF2, 93 differences between them of over 0.3 eV (5.1 on average) were 15% off, and 95% had the right sign. So rev-vdW-DF2 missed our pass mark (0.5 eV and 15%). For 3 that burn two precursors' ligands, the mean absolute error was 5.53 eV (8.9% of the mean size) in rev-vdW-DF2, 4.46 (7.1%) in r²SCAN+rVV10, 5.67 (9.1%) in optB88-vdW and 4.88 (7.8%) in RPBE. So rev-vdW-DF2 missed our pass mark (the same).", "Against 15 barriers of small molecules on Ru, Rh, Ir and NiAl, derived from measurements (three are those of functionals that match molecular beams, one of them RPBE), the mean absolute error was 0.41 eV (46% of the mean size) in rev-vdW-DF2, 0.50 (55%) in r²SCAN+rVV10, 0.35 (39%) in optB88-vdW and 0.16 (18%) in RPBE. On average rev-vdW-DF2 put the 7 from the gas 0.56 eV (77%) too low, the 5 splittings on the surface 0.29 eV (31%) too low and the 3 recombinations 0.28 eV (22%) too high. In rev-vdW-DF2, 29 differences between them of over 0.2 eV (0.87 on average) were 58% off, and 86% had the right sign. So rev-vdW-DF2 missed our pass mark (0.2 eV and 25%, with differences under 50% off and 85% right in sign). RPBE met it. Trends between faces are barely tested. No measured case had a halogen, a precursor or a large ligand, or was on Mo or a silicide.", "Against 9 binding energies of H, O and small molecules on Ru, Rh and Ir, derived from measurements, the mean absolute error was 0.33 eV (29% of the mean size) in rev-vdW-DF2, 0.49 (43%) in r²SCAN+rVV10, 0.33 (29%) in optB88-vdW and 0.29 (25%) in RPBE. In rev-vdW-DF2, all of them were too strong. RPBE's error is mostly that of NH₃ and two alkanes, which it binds too weakly or not at all. In rev-vdW-DF2, 7 differences between them of over 0.2 eV (0.61 on average) were 25% off, and 100% had the right sign. So rev-vdW-DF2 missed our pass mark (0.2 eV and 25%, with differences under 50% off and 85% right in sign). Trends between faces are barely tested. No measured case had a halogen, a precursor or a large ligand, or was on Mo or a compound."], "this_network": {"fragments": 135, "steps": {"with a saddle": 187, "with no saddle on their lowest proposed path": 1, "with an estimated top": 4, "dropped, since a fragment of theirs falls apart by itself": 1}, "layers": 20}, "how_steps_are_given": "Each functional's list is the reaction energy and the barrier (electronic, in eV), and log10 of the rate constant per second at 200, 300 and 400 °C. All are for the bare face, and count from reactants that lie apart, so crowding changes them. A rate is the constant times each reactant's coverage, and a landing's is for one site at its dose's pressure. The bonds and the prefactor are rev-vdW-DF2's, and the prefactor goes with the electronic barrier at 300 °C. The lists of fastest steps rank only scissions, chosen transfers and desorption, and not additions or most other reverse steps, which may be faster.", "cycle": {"simulation": "rev-vdW-DF2's at 350 °C", "outcome": "self-limited growth, with solid AlN favoured", "its last cycle's balance for each Ru atom, to two figures, without traces but with side reactions, which an endless supply of gas can make huge": "Ru(acac)3(g) + 0.49 [Al(N(CH3)2)3]2(g) + 0.059 Al(N(CH3)2)3(g) + 0.49 H2(g) → 0.99 RuAl(s) + 0.76 CH3CHCH2(g) + 0.079 HN(CH3)2(g) + 0.32 CH3NCH2(g) + 1.7 C2H4(g) + 0.059 CO2(g) + 2.6 HCN(g) + 5.8 CO(g) + 6 CH4(g)", "route": "One closed route along that cycle's net flows, for one unit of RuAl. Others run beside it, so its net reaction needn't be the balance. On balance this route takes up no H2.", "net": {"reaction": "Ru(acac)3(g) + 1/2 [Al(N(CH3)2)3]2(g) → RuAl(s) + 3 C2H4(g) + 3 HCN(g) + 6 CO(g) + 6 CH4(g)", "electronic energy, and free energy at 200, 300 and 400 °C with each gas at 1 bar, in eV": {"rev-vdW-DF2": [10.86, -2.76, -5.3, -7.81], "r²SCAN+rVV10": [12.05, -1.57, -4.11, -6.62], "optB88-vdW": [10.7, -2.92, -5.45, -7.96], "RPBE": [5.92, -7.69, -10.23, -12.74]}, "agreement": "The functionals agree on the sign at 300 °C, where they differ by up to 6.12 eV, or 98% of its mean size.", "by_other_methods": {"about": "Enthalpy at 298 K, partly from measurement. The gases and the solid's free atoms are in each method, in Gaussians, with rev-vdW-DF2's vibrations. The atoms condense by their elements' measured enthalpies of sublimation (CRC Handbook, 2000), and a compound forms from its elements in rev-vdW-DF2. It has no spin–orbit coupling, whose lowering of a heavy atom would put deposition further downhill. No rate or simulation uses it. Against the tabulated enthalpies of 12 reductions of gaseous halides and oxides by H₂, the mean absolute error was 0.46 eV (20% of the mean size) in ωB97M-V, 0.55 (23%) in ωB97M(2) and 0.35 (15%) in CCSD(T). So ωB97M-V missed our pass mark (0.5 eV and 15%). On the 26 reactions by which the slabs' methods were checked, the mean absolute error was 0.72 eV (21% of the mean size) in ωB97M-V, 0.85 (25%) in ωB97M(2) and 0.32 (9.4%) in CCSD(T). On the 3 that burn ligands, the mean absolute error was 1.68 eV (2.7% of the mean size) in ωB97M-V, 1.68 (2.7%) in ωB97M(2) and 0.32 (2.1%) in CCSD(T) (on the 1 that gave a value). No scored case had Rh or Ir.", "enthalpy_at_25_°C_eV": {"ωB97M-V": 7.06, "ωB97M(2)": 6.9}}}, "doses": [{"dose": "Ru(acac)3", "sum": "Ru(acac)3(g) + Al* → RuAl(s) + 9/4 CCCC* + 6 CO(g) + 21/2 H2(g)", "steps": [{"step": "Ru(acac)3(g) → Ru(acac)3*", "rev-vdW-DF2": [-3.98, 0.0, 3.6, 3.6, 3.5], "r²SCAN+rVV10": [-4.4, 0.0, 3.6, 3.6, 3.5], "optB88-vdW": [-4.01, 0.0, 3.6, 3.6, 3.5], "RPBE": [0.01, 0.01, -5.8, -5.8, -5.7]}, {"step": "Ru(acac)3* → Ru(acac)2* + acac*", "rev-vdW-DF2": [-1.2, 0.38, 8.3, 9.0, 9.5], "r²SCAN+rVV10": [-1.26, 0.37, 8.4, 9.1, 9.6], "optB88-vdW": [-0.9, 0.5, 6.9, 7.9, 8.5], "RPBE": [-0.43, 0.23, 9.8, 10.2, 10.6], "bonds_at_the_saddle": "Ru–O 3.01 Å", "log10_prefactor": 12.3}, {"step": "Ru(acac)2* → Ru(CH3C(O)CHC(CH2)O)(acac)* + H*", "rev-vdW-DF2": [-0.44, 0.66, 9.2, 10.3, 11.1], "r²SCAN+rVV10": [-0.42, 0.66, 9.2, 10.3, 11.1], "optB88-vdW": [-0.51, 0.58, 10.1, 11.0, 11.7], "RPBE": [-1.0, 0.08, 13.0, 13.1, 13.1], "bonds_at_the_saddle": "C–H 1.44 Å", "log10_prefactor": 16.1}, {"step": "Ru(CH3C(O)CHC(CH2)O)(acac)* → Ru(acac)* + CH3C(O)CHC(CH2)O*", "rev-vdW-DF2": [0.06, 0.71, 5.4, 6.8, 7.7], "r²SCAN+rVV10": [0.02, 0.62, 6.4, 7.6, 8.4], "optB88-vdW": [0.19, 0.72, 5.3, 6.7, 7.6], "RPBE": [0.53, 0.56, 6.8, 7.8, 8.6], "bonds_at_the_saddle": "Ru–O 2.92 Å", "log10_prefactor": 13.0}, {"step": "Ru(acac)* → Ru(CH3C(O)CHC(CH2)O)* + H*", "rev-vdW-DF2": [-0.5, 0.27, 11.1, 11.3, 11.5], "r²SCAN+rVV10": [-0.69, 0.17, 12.1, 12.1, 12.2], "optB88-vdW": [-0.34, 0.36, 10.1, 10.5, 10.8], "RPBE": [-0.29, 0.46, 9.0, 9.6, 10.0], "bonds_at_the_saddle": "C–H 1.44 Å", "log10_prefactor": 13.6}, {"step": "Ru(CH3C(O)CHC(CH2)O)* → Ru* + CH3C(O)CHC(CH2)O*", "rev-vdW-DF2": [0.28, 0.7, 5.6, 6.9, 7.9], "r²SCAN+rVV10": [0.34, 0.7, 5.5, 6.9, 7.8], "optB88-vdW": [0.21, 0.61, 6.5, 7.7, 8.5], "RPBE": [0.36, 0.79, 4.6, 6.1, 7.2], "bonds_at_the_saddle": "Ru–O 2.33 Å", "log10_prefactor": 13.1}, {"step": "acac* → CH3C(O)CHC(CH2)O* + H*", "rev-vdW-DF2": [-0.18, 0.48, 8.9, 9.6, 10.1], "r²SCAN+rVV10": [-0.32, 0.3, 10.8, 11.2, 11.4], "optB88-vdW": [-0.11, 0.57, 7.9, 8.8, 9.4], "RPBE": [-0.02, 0.64, 7.1, 8.1, 8.8], "bonds_at_the_saddle": "C–H 1.52 Å", "log10_prefactor": 13.8}, {"step": "CH3C(O)CHC(CH2)O* → CH2C(O)CHC(CH2)O* + H*", "times": "3", "rev-vdW-DF2": [-0.16, 0.41, 9.8, 10.3, 10.7], "r²SCAN+rVV10": [-0.25, 0.29, 11.1, 11.4, 11.6], "optB88-vdW": [-0.07, 0.53, 8.6, 9.3, 9.8], "RPBE": [0.04, 0.47, 9.2, 9.8, 10.2], "bonds_at_the_saddle": "C–H 1.42 Å", "log10_prefactor": 13.9}, {"step": "CH2C(O)CHC(CH2)O* → CH2C(O)CHC(CH)O* + H*", "times": "3", "rev-vdW-DF2": [-0.18, 0.29, 11.3, 11.6, 11.8], "r²SCAN+rVV10": [-0.35, 0.21, 12.2, 12.4, 12.5], "optB88-vdW": [-0.13, 0.35, 10.6, 11.1, 11.4], "RPBE": [-0.26, 0.22, 12.1, 12.3, 12.4], "bonds_at_the_saddle": "C–H 1.61 Å", "log10_prefactor": 14.2}, {"step": "CH2C(O)CHC(CH)O* → CH2CCHC(CH)O* + O*", "times": "3", "rev-vdW-DF2": [-0.4, 0.85, 4.6, 6.1, 7.1], "r²SCAN+rVV10": [-0.44, 0.8, 5.2, 6.5, 7.5], "optB88-vdW": [-0.42, 0.88, 4.3, 5.8, 6.9], "RPBE": [-0.23, 0.94, 3.6, 5.2, 6.4], "bonds_at_the_saddle": "C–O 1.91 Å", "log10_prefactor": 13.5}, {"step": "CH2CCHC(CH)O* → CH2CCHCO* + CH*", "times": "3", "rev-vdW-DF2": [-0.32, 0.49, 8.3, 9.2, 9.8], "r²SCAN+rVV10": [-0.53, 0.4, 9.3, 10.0, 10.5], "optB88-vdW": [-0.2, 0.56, 7.6, 8.6, 9.3], "RPBE": [-0.36, 0.5, 8.3, 9.1, 9.8], "bonds_at_the_saddle": "C–C 1.99 Å", "log10_prefactor": 13.5}, {"step": "CH2CCHCO* → CHCCHCO* + H*", "times": "3", "rev-vdW-DF2": [-0.62, 0.08, 13.0, 13.0, 13.1], "r²SCAN+rVV10": [-0.71, 0.07, 13.0, 13.1, 13.1], "optB88-vdW": [-0.58, 0.12, 12.5, 12.6, 12.7], "RPBE": [-0.58, 0.1, 12.7, 12.8, 12.9], "bonds_at_the_saddle": "C–H 1.47 Å", "log10_prefactor": 13.7}, {"step": "CHCCHCO* → CHCCH* + CO*", "times": "3", "rev-vdW-DF2": [-0.19, 0.71, 6.3, 7.6, 8.5], "r²SCAN+rVV10": [-0.2, 0.75, 5.9, 7.3, 8.2], "optB88-vdW": [-0.2, 0.71, 6.3, 7.6, 8.5], "RPBE": [-0.5, 0.47, 8.9, 9.7, 10.3], "bonds_at_the_saddle": "C–C 1.81 Å", "log10_prefactor": 13.9}, {"step": "CHCCH* → CHCC* + H*", "times": "3", "rev-vdW-DF2": [-0.28, 0.6, 8.1, 9.0, 9.7], "r²SCAN+rVV10": [-0.42, 0.56, 8.5, 9.4, 10.0], "optB88-vdW": [-0.26, 0.63, 7.8, 8.8, 9.5], "RPBE": [-0.22, 0.66, 7.4, 8.5, 9.3], "bonds_at_the_saddle": "C–H 1.53 Å", "log10_prefactor": 14.3}, {"step": "CHCC* → CCC* + H*", "times": "3", "rev-vdW-DF2": [0.17, 0.91, 4.9, 6.4, 7.4], "r²SCAN+rVV10": [0.06, 0.89, 5.1, 6.6, 7.6], "optB88-vdW": [0.23, 0.98, 4.1, 5.7, 6.9], "RPBE": [0.24, 0.98, 4.1, 5.8, 6.9], "bonds_at_the_saddle": "C–H 1.55 Å", "log10_prefactor": 14.4}, {"step": "CCC* → C2* + C*", "times": "3/4", "rev-vdW-DF2": [-0.3, 1.0, 2.8, 4.6, 5.9], "r²SCAN+rVV10": [-0.37, 1.02, 2.6, 4.4, 5.7], "optB88-vdW": [-0.32, 1.0, 2.7, 4.6, 5.9], "RPBE": [-0.2, 1.02, 2.6, 4.4, 5.7], "bonds_at_the_saddle": "C–C 1.98 Å", "log10_prefactor": 13.4}, {"step": "C2* → 2 C*", "times": "3/4", "rev-vdW-DF2": [-0.73, 1.11, 1.5, 3.5, 4.9], "r²SCAN+rVV10": [-0.88, 1.13, 1.3, 3.4, 4.8], "optB88-vdW": [-0.63, 1.2, 0.5, 2.7, 4.2], "RPBE": [-0.8, 1.32, -0.7, 1.7, 3.4], "bonds_at_the_saddle": "C–C 1.94 Å", "log10_prefactor": 13.3}, {"step": "CH* → C* + H*", "times": "3", "rev-vdW-DF2": [-0.02, 0.95, 4.3, 5.9, 7.0], "r²SCAN+rVV10": [-0.11, 0.96, 4.2, 5.8, 6.9], "optB88-vdW": [0.02, 1.0, 3.8, 5.5, 6.6], "RPBE": [0.03, 1.01, 3.7, 5.4, 6.6], "bonds_at_the_saddle": "C–H 1.61 Å", "log10_prefactor": 14.3}, {"step": "CCC* + C* → CCCC*", "times": "9/4", "rev-vdW-DF2": [0.07, 1.35, -1.5, 1.0, 2.8], "r²SCAN+rVV10": [0.18, 1.47, -2.8, 0.0, 1.9], "optB88-vdW": [0.06, 1.36, -1.6, 0.9, 2.7], "RPBE": [0.12, 1.35, -1.5, 1.0, 2.8], "bonds_at_the_saddle": "C–C 1.96 Å", "log10_prefactor": 12.9}, {"step": "C* + O* → CO*", "times": "3", "rev-vdW-DF2": [0.01, 1.74, -5.5, -2.3, 0.0], "r²SCAN+rVV10": [0.24, 1.99, -8.2, -4.5, -1.9], "optB88-vdW": [-0.01, 1.74, -5.5, -2.3, 0.0], "RPBE": [-0.45, 1.68, -4.8, -1.7, 0.5], "bonds_at_the_saddle": "C–O 1.71 Å", "log10_prefactor": 13.0}, {"step": "CO* → CO(g)", "times": "6", "rev-vdW-DF2": [2.26, 2.26, -7.7, -3.7, -0.9], "r²SCAN+rVV10": [2.42, 2.42, -9.4, -5.1, -2.1], "optB88-vdW": [2.2, 2.2, -7.1, -3.2, -0.5], "RPBE": [1.9, 1.9, -3.9, -0.5, 1.8], "log10_prefactor": 16.2}, {"step": "2 H* → H2*, with no saddle by assumption", "times": "21/2", "note": "Many starts of H2* fell apart as they relaxed on the learned potential PET-MAD, so the simulation lets it split and rejoin with no saddle, beside any path that has one. DFT didn't test that.", "reaction_energy_eV": {"rev-vdW-DF2": 0.52, "r²SCAN+rVV10": 0.66, "optB88-vdW": 0.5, "RPBE": 0.49}}, {"step": "H2* → H2(g)", "times": "21/2", "rev-vdW-DF2": [0.78, 0.78, 6.4, 7.8, 8.7], "r²SCAN+rVV10": [0.94, 0.94, 4.7, 6.4, 7.5], "optB88-vdW": [0.69, 0.69, 7.4, 8.6, 9.4], "RPBE": [0.56, 0.56, 8.7, 9.7, 10.4], "log10_prefactor": 14.7}, {"step": "Ru* → Ru(s)", "reaction_energy_eV": {"rev-vdW-DF2": -1.53, "r²SCAN+rVV10": -1.58, "optB88-vdW": -1.46, "RPBE": -1.42}}, {"step": "Ru(s) + Al* → RuAl(s)", "reaction_energy_eV": {"rev-vdW-DF2": -0.38, "r²SCAN+rVV10": -0.54, "optB88-vdW": -0.37, "RPBE": -0.63}}]}, {"dose": "Al(N(CH3)2)3", "sum": "1/2 [Al(N(CH3)2)3]2(g) → Al* + 3/4 CCCC* + 3 HCN(g) + 15/2 H2(g)", "steps": [{"step": "[Al(N(CH3)2)3]2(g) → 2 Al(N(CH3)2)3*", "times": "1/2", "rev-vdW-DF2": [-4.03, 0.0, 4.7, 4.6, 4.3], "r²SCAN+rVV10": [-4.52, 0.0, 4.7, 4.6, 4.5], "optB88-vdW": [-3.83, 0.0, 4.7, 4.6, 4.5], "RPBE": [-0.44, 0.0, -4.5, -6.8, -8.4]}, {"step": "Al(N(CH3)2)3* → Al(N(CH3)2)2* + N(CH3)2*", "rev-vdW-DF2": [0.28, 0.59, 7.0, 8.1, 8.9], "r²SCAN+rVV10": [0.33, 0.61, 6.7, 7.9, 8.8], "optB88-vdW": [0.34, 0.57, 7.2, 8.3, 9.1], "RPBE": [0.27, 0.41, 8.9, 9.7, 10.3], "bonds_at_the_saddle": "Al–N 2.25 Å", "log10_prefactor": 13.3}, {"step": "Al(N(CH3)2)2* → Al(N(CH3)2)* + N(CH3)2*", "rev-vdW-DF2": [0.24, 0.56, 8.0, 9.1, 9.9], "r²SCAN+rVV10": [0.25, 0.56, 8.0, 9.1, 10.0], "optB88-vdW": [0.25, 0.54, 8.3, 9.4, 10.2], "RPBE": [-0.16, 0.27, 11.1, 11.7, 12.2], "bonds_at_the_saddle": "Al–N 2.29 Å", "log10_prefactor": 14.1}, {"step": "Al(N(CH3)2)* → Al* + N(CH3)2*", "rev-vdW-DF2": [0.35, 0.77, 3.4, 4.8, 5.7], "r²SCAN+rVV10": [0.4, 0.84, 2.7, 4.2, 5.2], "optB88-vdW": [0.4, 0.81, 3.0, 4.4, 5.4], "RPBE": [1.04, 1.43, -3.6, -1.0, 0.8], "bonds_at_the_saddle": "Al–N 2.34 Å", "log10_prefactor": 11.5}, {"step": "N(CH3)2* → CH3NCH2* + H*", "times": "3", "rev-vdW-DF2": [-0.7, 0.27, 10.9, 11.3, 11.5], "r²SCAN+rVV10": [-0.88, 0.25, 11.2, 11.5, 11.7], "optB88-vdW": [-0.55, 0.36, 10.0, 10.5, 10.9], "RPBE": [-0.59, 0.33, 10.3, 10.7, 11.0], "bonds_at_the_saddle": "C–H 1.50 Å", "log10_prefactor": 13.7}, {"step": "CH3NCH2* → CH3NCH* + H*", "times": "3", "rev-vdW-DF2": [-0.57, 0.01, 13.0, 13.1, 13.1], "r²SCAN+rVV10": [-0.67, 0.01, 13.0, 13.1, 13.1], "optB88-vdW": [-0.56, 0.03, 13.0, 13.1, 13.1], "RPBE": [-0.56, 0.02, 13.0, 13.1, 13.1], "bonds_at_the_saddle": "C–H 1.42 Å", "log10_prefactor": 13.2}, {"step": "CH3NCH* → CH3NC* + H*", "times": "3", "rev-vdW-DF2": [-0.06, 0.69, 8.7, 9.8, 10.6], "r²SCAN+rVV10": [-0.14, 0.68, 8.8, 9.9, 10.6], "optB88-vdW": [0.0, 0.76, 8.0, 9.2, 10.1], "RPBE": [-0.23, 0.5, 10.8, 11.5, 12.0], "bonds_at_the_saddle": "C–H 1.41 Å", "log10_prefactor": 15.9}, {"step": "CH3NC* → CH2NC* + H*", "times": "3", "rev-vdW-DF2": [0.28, 0.94, 3.8, 5.2, 6.2], "r²SCAN+rVV10": [0.22, 0.96, 3.6, 5.0, 6.1], "optB88-vdW": [0.31, 0.99, 3.2, 4.7, 5.8], "RPBE": [0.29, 1.16, 1.4, 3.2, 4.5], "bonds_at_the_saddle": "C–H 1.75 Å", "log10_prefactor": 13.4}, {"step": "CH2NC* → CHNC* + H*", "times": "3", "rev-vdW-DF2": [-0.15, 0.51, 7.9, 8.6, 9.1], "r²SCAN+rVV10": [-0.3, 0.44, 8.7, 9.3, 9.7], "optB88-vdW": [-0.07, 0.59, 7.1, 8.0, 8.6], "RPBE": [0.07, 0.7, 5.9, 7.0, 7.7], "bonds_at_the_saddle": "C–H 1.46 Å", "log10_prefactor": 13.1}, {"step": "CHNC* → CN* + CH*", "times": "3", "rev-vdW-DF2": [-0.97, 0.36, 9.5, 10.1, 10.5], "r²SCAN+rVV10": [-1.2, 0.24, 10.8, 11.2, 11.4], "optB88-vdW": [-0.92, 0.4, 9.0, 9.7, 10.2], "RPBE": [-0.78, 0.48, 8.2, 9.0, 9.6], "bonds_at_the_saddle": "N–C 1.76 Å", "log10_prefactor": 13.2}, {"step": "CH* → C* + H*", "times": "9/4", "values": "as above"}, {"step": "CH* + C* → CHC*", "times": "3/4", "rev-vdW-DF2": [0.41, 1.58, -4.7, -1.8, 0.3], "r²SCAN+rVV10": [0.56, 1.72, -6.2, -3.0, -0.7], "optB88-vdW": [0.34, 1.54, -4.3, -1.4, 0.6], "RPBE": [0.44, 1.61, -5.0, -2.0, 0.1], "bonds_at_the_saddle": "C–C 2.04 Å", "log10_prefactor": 12.2}, {"step": "CHC* → C2* + H*", "times": "3/4", "rev-vdW-DF2": [0.3, 1.2, 2.0, 4.0, 5.5], "r²SCAN+rVV10": [0.21, 1.2, 2.0, 4.0, 5.5], "optB88-vdW": [0.31, 1.24, 1.6, 3.7, 5.2], "RPBE": [0.38, 1.21, 2.0, 4.0, 5.5], "bonds_at_the_saddle": "C–H 1.50 Å", "log10_prefactor": 14.6}, {"step": "CN* + H* → HCN*", "times": "3", "rev-vdW-DF2": [-0.16, 0.83, 4.6, 6.2, 7.3], "r²SCAN+rVV10": [-0.06, 0.96, 3.2, 5.0, 6.3], "optB88-vdW": [-0.17, 0.84, 4.5, 6.1, 7.2], "RPBE": [-0.11, 0.78, 5.1, 6.6, 7.6], "bonds_at_the_saddle": "C–H 1.40 Å", "log10_prefactor": 13.5}, {"step": "HCN* → HCN(g)", "times": "3", "rev-vdW-DF2": [2.29, 2.29, -6.7, -2.6, 0.3], "r²SCAN+rVV10": [2.58, 2.58, -9.9, -5.2, -1.9], "optB88-vdW": [2.16, 2.16, -5.3, -1.4, 1.3], "RPBE": [1.48, 1.48, 1.9, 4.6, 6.4], "log10_prefactor": 17.5}, {"step": "C2* + C* → CCC*", "times": "3/4", "rev-vdW-DF2": [0.3, 1.3, -0.9, 1.5, 3.2], "r²SCAN+rVV10": [0.37, 1.39, -1.9, 0.7, 2.5], "optB88-vdW": [0.32, 1.32, -1.2, 1.3, 3.0], "RPBE": [0.2, 1.22, -0.1, 2.1, 3.7], "bonds_at_the_saddle": "C–C 1.98 Å", "log10_prefactor": 12.9}, {"step": "CCC* + C* → CCCC*", "times": "3/4", "values": "as above"}, {"step": "2 H* → H2*, with no saddle by assumption", "times": "15/2", "values": "as above"}, {"step": "H2* → H2(g)", "times": "15/2", "values": "as above"}]}, {"dose": "H2", "sum": "3 CCCC* + 18 H2(g) → 3 C2H4(g) + 6 CH4(g)", "steps": [{"step": "CCCC* → CCC* + C*", "times": "3", "rev-vdW-DF2": [-0.07, 1.28, 0.2, 2.5, 4.1], "r²SCAN+rVV10": [-0.18, 1.29, 0.1, 2.4, 4.1], "optB88-vdW": [-0.06, 1.31, -0.1, 2.2, 3.9], "RPBE": [-0.12, 1.23, 0.7, 2.9, 4.5], "bonds_at_the_saddle": "C–C 1.96 Å", "log10_prefactor": 13.7}, {"step": "CCC* → C2* + C*", "times": "3", "values": "as above"}, {"step": "H2(g) → H2*", "times": "18", "rev-vdW-DF2": [-0.78, 0.0, 5.8, 5.7, 5.7], "r²SCAN+rVV10": [-0.94, 0.0, 5.8, 5.7, 5.7], "optB88-vdW": [-0.69, 0.0, 5.8, 5.7, 5.7], "RPBE": [-0.56, 0.0, 5.8, 5.7, 5.7]}, {"step": "H2* → 2 H*, with no saddle by assumption", "times": "18", "note": "Many starts of H2* fell apart as they relaxed on the learned potential PET-MAD, so the simulation lets it split and rejoin with no saddle, beside any path that has one. DFT didn't test that.", "reaction_energy_eV": {"rev-vdW-DF2": -0.52, "r²SCAN+rVV10": -0.66, "optB88-vdW": -0.5, "RPBE": -0.49}}, {"step": "C2* + H* → CHC*", "times": "3", "rev-vdW-DF2": [-0.3, 0.9, 4.0, 5.7, 6.9], "r²SCAN+rVV10": [-0.21, 0.99, 3.1, 4.9, 6.2], "optB88-vdW": [-0.31, 0.93, 3.7, 5.5, 6.7], "RPBE": [-0.38, 0.82, 4.9, 6.4, 7.5], "bonds_at_the_saddle": "C–H 1.50 Å", "log10_prefactor": 13.6}, {"step": "CHC* + H* → CH2C*", "times": "3", "rev-vdW-DF2": [0.1, 0.86, 5.0, 6.6, 7.7], "r²SCAN+rVV10": [0.23, 0.99, 3.6, 5.5, 6.8], "optB88-vdW": [0.06, 0.86, 5.0, 6.6, 7.8], "RPBE": [-0.09, 0.69, 6.8, 8.1, 9.0], "bonds_at_the_saddle": "C–H 1.54 Å", "log10_prefactor": 14.2}, {"step": "CH2C* + H* → CH2CH*", "times": "3", "rev-vdW-DF2": [0.37, 0.75, 5.0, 6.4, 7.4], "r²SCAN+rVV10": [0.51, 0.86, 3.8, 5.5, 6.6], "optB88-vdW": [0.31, 0.75, 5.0, 6.4, 7.4], "RPBE": [0.34, 0.74, 5.1, 6.5, 7.5], "bonds_at_the_saddle": "C–H 1.38 Å", "log10_prefactor": 13.0}, {"step": "CH2CH* + H* → C2H4*", "times": "3", "rev-vdW-DF2": [0.19, 0.45, 8.2, 9.1, 9.7], "r²SCAN+rVV10": [0.29, 0.55, 7.1, 8.2, 8.9], "optB88-vdW": [0.14, 0.45, 8.2, 9.1, 9.7], "RPBE": [0.13, 0.44, 8.3, 9.2, 9.8], "bonds_at_the_saddle": "C–H 1.58 Å", "log10_prefactor": 13.0}, {"step": "C2H4* → C2H4(g)", "times": "3", "rev-vdW-DF2": [1.37, 1.37, 2.3, 4.8, 6.5], "r²SCAN+rVV10": [1.56, 1.56, 0.3, 3.1, 5.1], "optB88-vdW": [1.26, 1.26, 3.5, 5.8, 7.3], "RPBE": [0.63, 0.63, 10.2, 11.3, 12.0], "log10_prefactor": 16.8}, {"step": "C* + H* → CH*", "times": "6", "rev-vdW-DF2": [0.02, 0.97, 2.9, 4.8, 6.0], "r²SCAN+rVV10": [0.11, 1.08, 1.9, 3.9, 5.3], "optB88-vdW": [-0.02, 0.98, 2.9, 4.7, 6.0], "RPBE": [-0.03, 0.98, 2.9, 4.7, 6.0], "bonds_at_the_saddle": "C–H 1.61 Å", "log10_prefactor": 13.3}, {"step": "CH* + H* → CH2*", "times": "6", "rev-vdW-DF2": [0.67, 0.87, 3.7, 5.4, 6.5], "r²SCAN+rVV10": [0.82, 0.99, 2.4, 4.3, 5.6], "optB88-vdW": [0.6, 0.87, 3.8, 5.4, 6.6], "RPBE": [0.61, 0.85, 3.9, 5.6, 6.7], "bonds_at_the_saddle": "C–H 1.40 Å", "log10_prefactor": 13.1}, {"step": "CH2* + H* → CH3*", "times": "6", "rev-vdW-DF2": [0.27, 0.57, 6.8, 8.0, 8.7], "r²SCAN+rVV10": [0.37, 0.68, 5.6, 7.0, 7.9], "optB88-vdW": [0.24, 0.57, 6.8, 8.0, 8.7], "RPBE": [0.24, 0.55, 7.0, 8.1, 8.9], "bonds_at_the_saddle": "C–H 1.59 Å", "log10_prefactor": 13.0}, {"step": "CH3* + H* → CH4*", "times": "6", "rev-vdW-DF2": [0.2, 0.79, 5.4, 7.0, 8.2], "r²SCAN+rVV10": [0.37, 0.97, 3.5, 5.5, 6.8], "optB88-vdW": [0.04, 0.73, 6.1, 7.6, 8.7], "RPBE": [-0.13, 0.62, 7.3, 8.6, 9.5], "bonds_at_the_saddle": "C–H 1.55 Å", "log10_prefactor": 14.0}, {"step": "CH4* → CH4(g)", "times": "6", "rev-vdW-DF2": [0.2, 0.2, 11.3, 11.5, 11.6], "r²SCAN+rVV10": [0.25, 0.25, 10.7, 11.0, 11.2], "optB88-vdW": [0.22, 0.22, 11.0, 11.3, 11.4], "RPBE": [-0.13, 0.0, 13.0, 13.1, 13.1], "log10_prefactor": 13.2}]}]}, "competing_reactions": {"fastest_steps_of_each_reactant_and_ligand": {"Ru(acac)3*": [{"step": "Ru(acac)3* → Ru(CH3C(O)CHC(CH2)O)(acac)2* + H*", "rev-vdW-DF2": [-0.62, 0.32, 10.2, 10.5, 10.8], "r²SCAN+rVV10": [-0.81, 0.26, 10.8, 11.0, 11.2], "optB88-vdW": [-0.34, 0.45, 8.8, 9.4, 9.8], "RPBE": [0.42, 0.62, 6.9, 7.9, 8.5], "bonds_at_the_saddle": "C–H 1.46 Å", "log10_prefactor": 13.3}, {"step": "Ru(acac)3* → Ru(acac)2* + acac*", "values": "as above"}, {"step": "Ru(acac)3* + H* → Ru(acac)2* + Hacac*", "note": "Its top isn't a converged saddle, but is held where a learned potential's was.", "rev-vdW-DF2": [-0.41, 1.5, -1.4, 1.3, 3.1], "r²SCAN+rVV10": [-0.29, 1.6, -2.5, 0.4, 2.4], "optB88-vdW": [-0.1, 1.59, -2.3, 0.5, 2.5], "RPBE": [0.32, 1.9, -5.7, -2.3, 0.1], "log10_prefactor": 14.4}, {"step": "Ru(acac)3* → Ru(acac)3(g)", "rev-vdW-DF2": [3.98, 3.98, -20.1, -12.7, -7.5], "r²SCAN+rVV10": [4.4, 4.4, -24.6, -16.4, -10.6], "optB88-vdW": [4.01, 4.01, -20.4, -12.9, -7.7], "RPBE": [-0.01, 0.0, 13.0, 13.1, 13.1], "log10_prefactor": 22.3}], "Al(N(CH3)2)3*": [{"step": "Al(N(CH3)2)3* → Al(N(CH3)2)2* + N(CH3)2*", "values": "as above"}, {"step": "Al(N(CH3)2)3* → Al(N(CH3)2)3(g)", "rev-vdW-DF2": [2.96, 2.96, -11.1, -5.6, -1.8], "r²SCAN+rVV10": [3.32, 3.32, -14.9, -8.8, -4.5], "optB88-vdW": [2.93, 2.93, -10.8, -5.4, -1.6], "RPBE": [0.65, 0.65, 13.0, 13.1, 13.1], "log10_prefactor": 20.4}], "H2*": [{"step": "H2* → 2 H*", "rev-vdW-DF2": [-0.52, 0.02, 13.0, 13.1, 13.1], "r²SCAN+rVV10": [-0.66, 0.01, 13.0, 13.1, 13.1], "optB88-vdW": [-0.5, 0.03, 13.0, 13.1, 13.1], "RPBE": [-0.49, 0.02, 13.0, 13.1, 13.1], "bonds_at_the_saddle": "H–H 1.18 Å", "log10_prefactor": 13.2}, {"step": "H2* → H2(g)", "values": "as above"}], "acac*": [{"step": "acac* → CH3C(O)CHC(CH2)O* + H*", "values": "as above"}, {"step": "acac* → CH3CCHC(CH3)O* + O*", "rev-vdW-DF2": [-0.51, 0.51, 8.3, 9.1, 9.8], "r²SCAN+rVV10": [-0.71, 0.58, 7.5, 8.5, 9.2], "optB88-vdW": [-0.53, 0.45, 8.9, 9.6, 10.2], "RPBE": [-0.45, 0.55, 7.8, 8.8, 9.5], "bonds_at_the_saddle": "C–O 1.94 Å", "log10_prefactor": 13.6}, {"step": "acac* → CH3C(CH)O* + CH3CO*", "rev-vdW-DF2": [-0.35, 0.74, 6.1, 7.4, 8.3], "r²SCAN+rVV10": [-0.51, 0.77, 5.7, 7.1, 8.1], "optB88-vdW": [-0.3, 0.77, 5.8, 7.1, 8.1], "RPBE": [-0.47, 0.64, 7.1, 8.3, 9.1], "bonds_at_the_saddle": "C–C 1.81 Å", "log10_prefactor": 13.9}], "N(CH3)2*": [{"step": "N(CH3)2* → CH3NCH2* + H*", "values": "as above"}]}, "the_precursor_alone": {"about": "One dose and purge of the precursor on the clean face at 400 °C, in rev-vdW-DF2's simulation.", "gases_given_off_less_taken_up_per_nm2": {"H2(g)": 19, "CO(g)": 11, "Ru(acac)3(g)": -2.1, "CO2(g)": 0.12}, "left_on_each_nm2": {"CCCC*": 4.0, "Al(acac)*": 0.98, "Al*": 0.15, "CCC*": 0.11, "C*": 0.084}, "one_of_its_routes": "RuAl(s) + Ru(acac)3(g) → 2 Ru(s) + Al(acac)* + 3/2 CCCC* + 4 CO(g) + 7 H2(g)", "steps": [{"step": "Ru(acac)3(g) → Ru(acac)3*", "values": "as above"}, {"step": "Ru(acac)3* → Ru(acac)2* + acac*", "values": "as above"}, {"step": "Ru(acac)2* → Ru(CH3C(O)CHC(CH2)O)(acac)* + H*", "values": "as above"}, {"step": "Ru(CH3C(O)CHC(CH2)O)(acac)* → Ru(acac)* + CH3C(O)CHC(CH2)O*", "values": "as above"}, {"step": "Ru(acac)* → Ru(CH3C(O)CHC(CH2)O)* + H*", "values": "as above"}, {"step": "Ru(CH3C(O)CHC(CH2)O)* → Ru* + CH3C(O)CHC(CH2)O*", "values": "as above"}, {"step": "CH3C(O)CHC(CH2)O* → CH2C(O)CHC(CH2)O* + H*", "times": "2", "values": "as above"}, {"step": "CH2C(O)CHC(CH2)O* → CH2C(O)CHC(CH)O* + H*", "times": "2", "values": "as above"}, {"step": "CH2C(O)CHC(CH)O* → CH2CCHC(CH)O* + O*", "times": "2", "values": "as above"}, {"step": "CH2CCHC(CH)O* → CH2CCHCO* + CH*", "times": "2", "values": "as above"}, {"step": "CH2CCHCO* → CHCCHCO* + H*", "times": "2", "values": "as above"}, {"step": "CHCCHCO* → CHCCH* + CO*", "times": "2", "values": "as above"}, {"step": "CHCCH* → CHCC* + H*", "times": "2", "values": "as above"}, {"step": "CHCC* → CCC* + H*", "times": "2", "values": "as above"}, {"step": "CCC* → C2* + C*", "times": "1/2", "values": "as above"}, {"step": "C2* → 2 C*", "times": "1/2", "values": "as above"}, {"step": "CH* → C* + H*", "times": "2", "values": "as above"}, {"step": "CCC* + C* → CCCC*", "times": "3/2", "values": "as above"}, {"step": "C* + O* → CO*", "times": "2", "values": "as above"}, {"step": "CO* → CO(g)", "times": "4", "values": "as above"}, {"step": "2 H* → H2*, with no saddle by assumption", "times": "7", "values": "as above"}, {"step": "H2* → H2(g)", "times": "7", "values": "as above"}, {"step": "Ru* → Ru(s)", "values": "as above"}, {"step": "RuAl(s) → Ru(s) + Al*", "reaction_energy_eV": {"rev-vdW-DF2": 0.38, "r²SCAN+rVV10": 0.54, "optB88-vdW": 0.37, "RPBE": 0.63}}, {"step": "Al* + acac* → Al(acac)*", "note": "Its top is the highest of several saddles.", "rev-vdW-DF2": [-0.43, 0.76, 5.5, 6.9, 7.9], "r²SCAN+rVV10": [-0.45, 0.84, 4.6, 6.2, 7.2], "optB88-vdW": [-0.59, 0.73, 5.8, 7.1, 8.1], "RPBE": [-1.57, 0.79, 5.2, 6.7, 7.7], "bonds_at_the_saddle": "Al–O 2.69 Å", "log10_prefactor": 13.6}]}, "by_thermodynamics": {"about": "Each reactant's most favourable overall reaction by itself or with the film, whatever its rate, among the calculated solids and this network's gases, by rev-vdW-DF2's free energy at 300 °C.", "Ru(acac)3": {"reaction": "4 RuAl(s) + Ru(acac)3(g) → 2 Al2O3(s) + 5 Ru(s) + 39/4 C(s) + 21/4 CH4(g)", "electronic energy, and free energy at 200, 300 and 400 °C with each gas at 1 bar, in eV": {"rev-vdW-DF2": [-19.97, -21.89, -22.2, -22.49], "r²SCAN+rVV10": [-20.81, -22.72, -23.04, -23.33], "optB88-vdW": [-20.87, -22.78, -23.1, -23.39], "RPBE": [-15.9, -17.81, -18.13, -18.42]}, "agreement": "The functionals agree on the sign at 300 °C, where they differ by up to 4.97 eV, or 23% of its mean size."}, "Al(N(CH3)2)3": {"reaction": "4 RuAl(s) + [Al(N(CH3)2)3]2(g) → 6 AlN(s) + 4 Ru(s) + 3 C(s) + 9 CH4(g)", "electronic energy, and free energy at 200, 300 and 400 °C with each gas at 1 bar, in eV": {"rev-vdW-DF2": [-13.65, -18.98, -19.92, -20.84], "r²SCAN+rVV10": [-14.42, -19.75, -20.69, -21.61], "optB88-vdW": [-14.43, -19.76, -20.7, -21.62], "RPBE": [-12.83, -18.16, -19.1, -20.02]}, "agreement": "The functionals agree on the sign at 300 °C, where they differ by up to 1.60 eV, or 8% of its mean size."}, "H2": "none"}, "decomposition_in_the_gas": {"method": "Single points in Gaussian bases in our DFT code, on PBE0-D3(BJ) structures, for the single steps that a search with the learned potential OrbMol-v2 found likeliest. Saddles have transition-state theory's rates, and bonds that break without one a ceiling, from rejoining at every collision. The rates are for 10 Pa of the vapour in 100 Pa of N2, and are forward ones alone, so less is lost where the products rejoin. Surfaces, chains and routes of several steps aren't counted, and can be far faster. Against 5 measured rates of silanes' and aluminium alkyls' eliminations at high pressure, the rates were off by a mean factor of 18.1 in ωB97M-V, 19.8 in PBE0-D3(BJ) and 86.0 in r²SCAN-D4. As free-energy barriers, in ωB97M-V, 8 differences between them of over 0.2 eV (0.68 on average) were 29% off, and 100% had the right sign. So ωB97M-V missed our pass mark (tenfold, with differences under 50% off and 85% right in sign). No transition metal's rate was checked, nor the slowing at low pressure. These rates aren't in the simulation.", "Ru(acac)3": {"fastest_at_400_°C": "Ru(acac)3 → Ru(CH3C(O)CHCO)(acac)2 + CH3", "log10 of a ceiling on the calculated channels' forward rate per second at 200, 300 and 400 °C": {"ωB97M-V": [-11.2, -6.0, -2.2], "PBE0-D3(BJ)": [-10.8, -5.5, -1.7], "r²SCAN-D4": [-7.6, -3.1, 0.1], "ωB97M(2)": [-9.3, -4.5, -1.1]}}, "Al(N(CH3)2)3": {"fastest_at_400_°C": "Al(N(CH3)2)3 → AlH(N(CH3)2)2 + CH3NCH2", "doubts": ["These are the rates of the route through single Al(N(CH3)2)3 alone, and neither the vapour's rate nor a ceiling on it: at 300 °C it's mostly oligomers, which may decompose far faster by themselves.", "Some of these results are doubtful; see the notes after them."], "log10 of the calculated channels' forward rate per second at 200, 300 and 400 °C": {"ωB97M-V": [-10.5, -5.0, -1.2], "PBE0-D3(BJ)": [-9.6, -4.3, -0.5], "r²SCAN-D4": [-8.3, -3.2, 0.4], "ωB97M(2)": [-10.5, -5.0, -1.2], "CCSD(T)": [-10.8, -5.3, -1.4]}, "notes_on_the_results": {"doubts": ["The splitting of Al2(N(CH3)2)6 isn't counted as decomposition. In ωB97M-V, under 0.1% of the formula units in 10 Pa are single Al(N(CH3)2)3 at 100 °C, and 16.8% at 400 °C. The total lacks their reactions with each other, and the oligomers' own channels."]}}, "H2": {"fastest_at_400_°C": "H2 → 2 H", "log10 of a ceiling on the calculated channels' forward rate per second at 200, 300 and 400 °C": {"ωB97M-V": [-39.8, -31.6, -25.8], "PBE0-D3(BJ)": [-38.0, -30.1, -24.5], "r²SCAN-D4": [-39.4, -31.3, -25.6], "ωB97M(2)": [-39.8, -31.6, -25.8], "CCSD(T)": [-40.2, -31.9, -26.1]}}}}, "simulated_growth": {"about": "Simulated every 25 °C. Growth is the metal's atoms a nm² in the last cycle, and counts from 0.15. It's unlimited, as in chemical vapour deposition, if it's over 30 or if a dose of the precursor by itself still deposits over a quarter as much after 200 to 1,900 s of it, on the shared steps, which lack any traps or routes that this cycle's add. That deposit may then still be changing, by tenfold or more. What one reactant deposits otherwise is named at about that share, and etching is a net loss of the metal. Such rates assume an endless supply of gas. Self-limited growth needn't be saturated, since the cycle may clear the residues that stop a reactant by itself. A window is where growth is self-limited, the metal's share of the deposit is within 9 at.% of the film's, the precursor doesn't go on depositing with its residues, and no foreign solid is named. One is named only if it's favoured at the end of every dose (in unlimited growth, of the precursor's), among the elements and the incomplete set of compounds, nearly all binary, that were calculated. The face also has to hold over one atom a nm² of each of its foreign elements, even if only in whole ligands, so a solid may be favoured within a window too. Of several, the one that gains most for each of its atoms is named, though another may be more stable. Where the cycles swing, and no solid passes that test in all of them, one that passes it in over half of them is named. Wherever growth passed those tests as self-limited, up to five cycles were also run with the precursor's dose 100 times as long, and likewise with that of any co-reactant with Al or Zn. The precursor's part of a deposit is its metal, and that co-reactant's is all the rest. Unless that part was then under 4.5 atoms a nm², or under 7.5 times the usual growth, whole runs followed with the dose 10 and 100 times as long, and one that swings gives its mean. A rise from one length to the next is steep if each usual dose's length adds over 0.15 atoms a nm², and over a quarter of the usual growth. Growth doesn't count as self-limited where that part passes 45 atoms a nm² (80 for the precursor on a metal, with a co-reactant of Si or B, or with one of Al or Zn where the precursor alone deposits under 0.15) with or after a steep rise, even if it then levels off. Where the hundredfold dose gave under 45, but over 13.5 and over 22.5 times the usual growth, a dose 1,000 times as long was run too, which counts only if its own rise is steep. All those runs start from the clean face, which a longer dose can poison sooner, so a rise can be missed. The amounts are given up to 400 °C, and not for the further runs. All four functionals put every checked deposition from a halide, a carbonyl or RuO4 too far uphill, by about half of its enthalpy's mean size, so a lack of growth, or etching, may be false even where they agree.", "doubt": "As the precursor lands, a ligand already lets go of much of its hold on the metal, so its binding includes that, and its first barriers aren't those of the whole molecule. Whether a search finds such a form is partly chance, and can make similar precursors' binding differ by over 2 eV. The precursor's carbon has no sink in the model's main runs, so any that stays shuts the face, and limits the growth by assumption. A lack of deposition by the precursor alone, or a window's upper end, is therefore no sign that it's stable. In the other limit, if its carbon can also become graphite with no barrier, which may be too easy, the precursor alone first goes on depositing at 500 °C in rev-vdW-DF2. Only bare C atoms and chains become graphite, so any other fragments can jam the face, and delay that by over 100 K. At 275 °C in optB88-vdW the cycles don't settle, but swing, and their mean is given. Such swings need the model's uniform layer, and may not be real. Whether rev-vdW-DF2 has a window rests on which adsorbates are assumed to crowd each other.", "rev-vdW-DF2": {"outcomes": {"50 to 125 °C": "no growth of RuAl, with solid Al2O3 favoured", "150 to 250 °C": "no growth of RuAl, with solid AlN favoured", "275 °C": "self-limited growth, off the film's composition, with solid Al4C3 favoured", "300 °C": "self-limited growth, off the film's composition, with solid Al2O3 favoured", "325 to 375 °C": "self-limited growth, with solid AlN favoured", "400 to 425 °C": "self-limited growth, off the film's composition", "450 to 475 °C": "self-limited growth", "500 °C": "self-limited growth, off the film's composition; a dose converts or removes nearly all of the main solid within reach, so the amounts may depend on that assumed depth", "525 °C": "self-limited growth, off the film's composition", "550 °C": "self-limited growth, off the film's composition; a dose converts or removes nearly all of the main solid within reach, so the amounts may depend on that assumed depth", "575 to 625 °C": "self-limited growth, off the film's composition", "650 °C": "self-limited growth, off the film's composition, with solid Al4C3 favoured"}, "°C": [100, 150, 200, 250, 300, 350, 400], "Ru in a cycle": [0, 0, 0, 0.011, 0.71, 1.4, 2.0], "Al in a cycle": [0.024, 0.041, 0, 0.052, 1.4, 1.4, 0.64], "Ru from the precursor alone, with no sink for its carbon": [0, 0, 0, 0, 0.0058, 0, 0], "Ru from the precursor alone, if its residues can form solids, and its carbon graphite, with no barrier": [0, 0, 0.013, 0, 0, 0, 0], "still_changing_in_the_last_cycle": "150 and 250 °C", "C left in broken ligands by its first dose": [8.7, 9.1, 12, 12, 12, 11, 17], "at_250_°C_where_the_cycles_give_no_growth": {"left_on_each_nm2": {"Al*": 7.9, "N*": 4.4, "CCCC*": 3.6, "O*": 0.42}, "most_limiting_step": "CCCC* → CCC* + C*, in the dose and purge of H2. Its barrier on the bare face is 1.28 eV. Made ten times faster both ways, it raises the growth a few cycles later from 0.014 to 0.066, the most of 44 tried that pile up no residue. Over the last 20 of 200 more cycles the mean growth is 0.047 with that haste, and about 0 without."}}, "r²SCAN+rVV10": {"outcomes": {"50 to 175 °C": "no growth of RuAl, with solid Al2O3 favoured", "200 to 275 °C": "no growth of RuAl, with solid AlN favoured", "300 °C": "no growth of RuAl, with solid Al4C3 favoured", "325 °C": "self-limited growth, off the film's composition, with solid AlN favoured", "350 °C": "self-limited growth, off the film's composition", "375 °C": "self-limited growth, off the film's composition, with solid AlN favoured", "400 to 450 °C": "self-limited growth, with solid AlN favoured", "475 °C": "self-limited growth, off the film's composition, with solid AlN favoured", "500 °C": "self-limited growth, with solid AlN favoured", "525 °C": "self-limited growth, with solid AlN favoured; a dose converts or removes nearly all of the main solid within reach, so the amounts may depend on that assumed depth", "550 °C": "self-limited growth, off the film's composition", "575 °C": "self-limited growth, off the film's composition; a dose converts or removes nearly all of the main solid within reach, so the amounts may depend on that assumed depth", "600 to 650 °C": "self-limited growth, off the film's composition"}, "°C": [100, 150, 200, 250, 300, 350, 400], "Ru in a cycle": [0, 0.008, 0, 0, 0, 1.1, 1.3], "Al in a cycle": [0, 0, 0, 0, 0.28, 2.2, 1.7], "Ru from the precursor alone, with no sink for its carbon": [0, 0.013, 0, 0, 0, 0, 0], "Ru from the precursor alone, if its residues can form solids, and its carbon graphite, with no barrier": [0, 0, 0, 0.0085, 0, 0, 0], "still_changing_in_the_last_cycle": "300 °C", "C left in broken ligands by its first dose": [10, 10, 12, 12, 12, 12, 10], "at_300_°C_where_the_cycles_give_no_growth": {"left_on_each_nm2": {"Al*": 14, "AlH*": 4.9, "CCCHCC*": 2.1, "CCCC*": 1.4}}}, "optB88-vdW": {"outcomes": {"50 to 150 °C": "no growth of RuAl, with solid Al2O3 favoured", "175 to 250 °C": "no growth of RuAl, with solid AlN favoured", "275 °C": "self-limited growth, off the film's composition, with solid Al4C3 favoured", "300 °C": "self-limited growth, off the film's composition, with solid Al2O3 favoured", "325 °C": "self-limited growth, with solid Al2O3 favoured", "350 °C": "self-limited growth, with solid AlN favoured", "375 °C": "self-limited growth, with solid Al2O3 favoured", "400 °C": "self-limited growth", "425 to 475 °C": "self-limited growth, with solid C favoured", "500 to 550 °C": "self-limited growth, off the film's composition, with solid C favoured; a dose converts or removes nearly all of the main solid within reach, so the amounts may depend on that assumed depth", "575 °C": "self-limited growth, off the film's composition, with solid C favoured", "600 to 650 °C": "self-limited growth, off the film's composition, with solid Al4C3 favoured"}, "°C": [100, 150, 200, 250, 300, 350, 400], "Ru in a cycle": [0, 0, 0, 0.022, 0.77, 1.7, 2.1], "Al in a cycle": [0, 0, 0, 0.083, 1.6, 1.7, 1.5], "Ru from the precursor alone, with no sink for its carbon": [0, 0.029, 0, 0, 0, 0, 0], "Ru from the precursor alone, if its residues can form solids, and its carbon graphite, with no barrier": [0, 0, 0.009, 0, 0.0073, 0, 0], "still_changing_in_the_last_cycle": "250 °C", "where_the_layer_swings_from_cycle_to_cycle_so_that_the_last_ones'_mean_is_given": "275 and 350 °C", "C left in broken ligands by its first dose": [7.9, 8.3, 12, 12, 12, 10, 16], "at_250_°C_where_the_cycles_give_no_growth": {"left_on_each_nm2": {"Al*": 7.9, "N*": 4.6, "CCCC*": 2.9, "CCCHCC*": 0.77}, "most_limiting_step": "CH3CHCH2* → CH3CHCH2(g), in the dose and purge of H2. Its barrier on the bare face is 1.27 eV. Made ten times faster both ways, it raises the growth a few cycles later from 0.015 to 0.048, the most of 45 tried that pile up no residue. Over the last 20 of 200 more cycles the mean growth is 0.067 with that haste, and 0.025 without."}}, "RPBE": {"outcomes": {"50 to 325 °C": "no growth of RuAl, with solid AlN favoured", "350 to 475 °C": "no growth of RuAl, with solid Al4C3 favoured", "500 to 650 °C": "no growth of RuAl"}, "°C": [100, 150, 200, 250, 300, 350, 400], "Ru in a cycle": [0, 0, 0, 0, 0, 0, 0], "Al in a cycle": [0, 0, 0, 0.0064, 0.067, 0.54, 0.9], "Ru from the precursor alone, with no sink for its carbon": [0, 0, 0, 0, 0, 0, 0], "Ru from the precursor alone, if its residues can form solids, and its carbon graphite, with no barrier": [0, 0, 0, 0, 0, 0, 0], "still_changing_in_the_last_cycle": "225 to 250, 325 and 450 to 650 °C", "C left in broken ligands by its first dose": [0, 0, 0, 0, 0, 0, 0], "at_400_°C_where_the_cycles_give_no_growth": {"left_on_each_nm2": {"Al*": 14, "C*": 3.7, "AlH*": 0.28}, "most_limiting_step": "Ru(acac)3* → Ru(acac)2* + acac*, in the dose and purge of Ru(acac)3. Its barrier on the bare face is 0.23 eV. Made ten times faster both ways, it raises the growth a few cycles later from 6e-08 to 5.9e-07, the most of 78 tried that pile up no residue. Over the last 20 of 200 more cycles the mean growth is 5.9e-07 with that haste, and 6e-08 without."}}, "rev-vdW-DF2, if every adsorbate crowds every other": {"50 to 225 °C": "no growth of RuAl, with solid Al2O3 favoured", "250 to 275 °C": "no growth of RuAl, with solid C favoured", "300 to 325 °C": "self-limited growth, with solid C favoured", "350 °C": "self-limited growth; a dose converts or removes nearly all of the main solid within reach, so the amounts may depend on that assumed depth", "375 °C": "self-limited growth", "400 °C": "self-limited growth, off the film's composition", "425 to 450 °C": "self-limited growth, off the film's composition, with solid C favoured", "475 to 525 °C": "self-limited growth, off the film's composition", "550 °C": "self-limited growth", "575 to 650 °C": "no growth of RuAl"}}, "one_simulated_cycle": {"about": "Cycle 100 of rev-vdW-DF2's simulation at 350 °C, on each nm². Only the largest amounts are given.", "doses": [{"dose": "Ru(acac)3", "gases_given_off_less_taken_up": {"H2(g)": 14, "CO(g)": 8.2, "Ru(acac)3(g)": -1.4, "CO2(g)": 0.085}, "left_after_its_purge": {"CCCC*": 3.2, "N*": 3.0, "Al*": 2.7, "C*": 0.75, "Al(acac)*": 0.25, "O*": 0.13}, "change_in_solids": {"RuAl(s)": 1.4}}, {"dose": "Al(N(CH3)2)3", "gases_given_off_less_taken_up": {"H2(g)": 7.6, "HCN(g)": 3.0, "[Al(N(CH3)2)3]2(g)": -0.71, "CH3NCH2(g)": 0.46, "CO(g)": 0.17, "HN(CH3)2(g)": 0.099, "Al(N(CH3)2)3(g)": -0.084}, "left_after_its_purge": {"CCCC*": 4.0, "Al*": 3.4, "N*": 2.9, "Al(N(CH3)2)*": 0.75, "CCCHCC*": 0.19, "Al(acac)*": 0.13}, "change_in_solids": {}}, {"dose": "H2", "gases_given_off_less_taken_up": {"H2(g)": -22, "CH4(g)": 8.6, "C2H4(g)": 2.4, "CH3CHCH2(g)": 1.1, "HCN(g)": 0.78, "CO(g)": 0.018, "HN(CH3)2(g)": 0.014}, "left_after_its_purge": {"Al*": 4.4, "N*": 3.0, "C*": 2.0, "O*": 0.25, "CO*": 0.12}, "change_in_solids": {}}]}, "simulated_window_up_to_400_°C": {"rev-vdW-DF2": "none", "r²SCAN+rVV10": "none", "optB88-vdW": "400 °C", "RPBE": "none", "agreement": "The functionals disagree on whether there is one.", "rev-vdW-DF2, if every adsorbate crowds every other": "350 to 375 °C", "what the precursor's own deposition leaves of each window if its carbon can also become graphite with no barrier": {"optB88-vdW": "400 °C"}, "self-limited growth, without the window's other conditions": {"rev-vdW-DF2": "275 to 400 °C", "r²SCAN+rVV10": "325 to 400 °C", "optB88-vdW": "275 to 400 °C", "RPBE": "none"}}}